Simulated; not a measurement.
{"formula": "CuRuO4", "space_group": "I4_1/a", "property": "optical response and colour of a metal", "method": {"name": "r²SCAN+U+rVV10 (U = 3 eV on Cu)", "program": "dft", "known_error": "In our tests on 21 metals, its reflectance near 633 nm missed the measured one by 4 percentage points in the median, but by 19 to 28 in copper, TiN and AuAl₂, and in an earlier test by 38 in VN."}, "notes": ["The spectrum is that of independent particles, without local fields or spin–orbit coupling. The free electrons' damping isn't calculated, but taken as 0.1 eV. The transitions between bands are smeared by 0.1 eV, and their lifetimes, which would smooth peaks and dips, are left out.", "A reflectance is a flat surface's at normal incidence, and the colour is that of its mirror reflection in daylight. They and ε are means over polarisations. The film is free-standing and has that mean ε, and the sunlight is AM1.5G. The sphere is far smaller than the wavelength, and a value for a range is a mean over photon energy. The dip is the lowest clear local minimum from 390 to 750 nm, and its place is only rough.", "Correlation, which makes the electrons of a narrow d band heavier, is left out, so the real plasma energies are probably lower.", "The lowest plasmon is taken as the first energy at which ε₁ rises through zero with an ε₂ under 2, or under 5 if that zero is sharp. The strongest peak of energy loss can lie far higher. Over 8 eV ε₁ often grazes zero, so the plasmon can be many eV wide, and another zero could have counted. Its energy hasn't been tested against measurement."], "caution": "The crystal's structure or ground state is in some doubt; see the notes after the results.", "structure": {"origin_choice": 2, "cell": {"a": 4.69, "c": 12.42}, "sites": [["Cu", "4a", 0, 0.25, 0.125], ["Ru", "4b", 0, 0.25, 0.625], ["O", "16f", 0.2067, -0.0003, 0.6946]], "relaxed_in": "r²SCAN+U+rVV10 (U = 3 eV on Cu)", "starting_structure": "a calculated one from the Alexandria database"}, "values": {"unscreened_plasma_energy_of_free_electrons_eV": 2.56, "least_unscreened_plasma_energy_over_polarisations_eV": 1.77, "polarisation_of_plasmon_and_onset": "across c", "lowest_plasmon_eV": 8.73, "interband_onset_eV": null, "reflectance_percent": {"450 nm": 27, "550 nm": 37, "633 nm": 38, "650 nm": 37}, "permittivity_at_633_nm": {"ε1": 8.7, "ε2": 11}, "dip_in_reflectance": {"wavelength_nm": 440, "reflectance_percent": 27}, "interband_ε2": {"0.5 eV": 12, "0.75 eV": 4.6, "1 eV": 6.8, "1.25 eV": 7.5, "1.5 eV": 7.3, "2 eV": 11, "3 eV": 7.0, "5 eV": 4.0}, "colour_CIELAB": {"L*": 68, "a*": -4, "b*": 11, "C*": 11}, "sunlight_absorbed_by_an_opaque_piece_percent": 65, "daylight_through_a_10_nm_film_percent": 38, "width_of_hyperbolic_range_eV": 0.0, "absorption_of_a_small_sphere_in_water_um2_per_um3": {"400 to 700 nm": 15, "700 to 1350 nm": 6.2}, "mean_interband_ε2_from_800_to_2500_nm": 7.3}, "ground_state": {"method": "r²SCAN+U+rVV10", "program": "dft", "energy_above_hull_meV_per_atom": 153, "magnetic_order": "none"}, "notes_on_the_results": {"notes": ["The free electrons' plasma energy is 2.56 eV (2.9 across c and 1.8 along c). The plasmon is given for light polarised across c, where the crystal conducts best. That polarisation's ε₁ first rises through zero at 0.79 eV, but with an ε₂ of 6.0 that is too damped to count as a plasmon. The lowest zero that is sharp, or has little loss, is the plasmon at 8.73 eV.", "Up to 8 eV, the mean ε₂ of the transitions between bands has local peaks of 10 at 1.4 eV, 12 at 2.1 eV, 12 at 3.5 eV and 4.3 at 7.0 eV. For light polarised across c, the ε₂ of the transitions between bands is already over 1 at 0.3 eV, the lowest energy that is looked at, so no onset is given. A clear window, in which it stays under 1 just above the plasmon, is looked for only where the plasmon lies under 5 eV.", "At 633 nm, depending on the polarisation, it reflects 40% across c and 32% along c, a contrast of 8 points.", "Between 0.5 and 5 eV, a small sphere of it in water absorbs with its most prominent peak at 4.27 eV, where its cross-section for each volume is 76 μm² per μm³ and ε is −2.0 + 4.3i for the polarisation that absorbs most. The sphere's plasmon needs ε₁ near −3.5 and a small ε₂.", "From 3.60 eV to 4.69 eV, ε₁ is negative for one polarisation and positive for another, and that is the widest of several such stretches. But to count as hyperbolic it has to be larger in size than ε₂ in both, and no such range is 0.05 eV wide. Within that stretch it comes nearest at 4.26 eV, where ε is −2.1 + 4.4i across c and 1.4 + 2.8i along c.", "The remaining notes are on the crystal's structure and ground state.", "The crystal's relaxation moved far from the starting structure.", "Another structure of this formula, one from Alexandria in space group Pnc2, lies 102 meV per atom below the crystal.", "The crystal comes out as a metal with its U, which suits insulators: a U favours moments, and an order of charges or orbitals that would open a gap can be missed."]}, "run_times": {"this_property": ["r²SCAN+U+rVV10 single point with independent-particle optics (12 atoms, 864 k-points, 115 bands, k·p interpolation between the k-points): 41 s on 16 vCPUs (AMD EPYC)."]}}